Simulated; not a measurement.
{"formula": "Sr2CaZn2Ge2", "space_group": "R-3m", "property": "plasma frequency and Fermi velocity", "method": {"name": "r²SCAN+rVV10", "program": "The DFT code and BoltzTraP2 26.3.1", "known_error": "In our tests on 28 metals, its plasma frequencies missed the measured ones by 13% in the median and were mostly too high, most of all in the magnets Fe and FeSn, at 1.7 and 2.6 times the measured."}, "notes": ["BoltzTraP2 interpolated the bands from 338 irreducible k-points. The sums over the Fermi surface are at 300 K, without spin–orbit coupling. The plasma frequency is Drude's, unscreened. All electrons are taken to have one mean free path λ, which isn't calculated. Correlations that make electrons heavier are left out."], "structure": {"cell": {"a": 4.28, "c": 36.688}, "sites": [["Sr", "6c", 0, 0, 0.116], ["Ca", "3a", 0, 0, 0], ["Zn", "6c", 0, 0, 0.3887], ["Ge", "6c", 0, 0, 0.2772]], "relaxed_in": "r²SCAN+rVV10", "starting_structure": "a calculated one from the Alexandria database"}, "values": {"plasma_frequency_eV": 1.71, "rms_fermi_velocity_1e5_m_per_s": 3.05, "resistivity_times_mean_free_path_1e-16_ohm_m2": 53.1, "lowest_plasma_frequency_eV": 1.42, "highest_plasma_frequency_eV": 1.84, "resistivity_times_mean_free_path_along_best_axis_1e-16_ohm_m2": 45.9, "resistivity_times_mean_free_path_along_worst_axis_1e-16_ohm_m2": 77.4}, "ground_state": {"method": "r²SCAN+rVV10", "program": "dft", "energy_above_hull_meV_per_atom": 88, "magnetic_order": "none"}, "notes_on_the_results": {"notes": ["The plasma frequency is 1.84 eV in the ab plane and 1.42 along c, with a root mean square of 1.71. On their own k-mesh, these sums have 0.33 states per eV and atom at the Fermi level.", "The resistivity times λ is 45.9 × 10⁻¹⁶ Ω m² in the ab plane and 77.4 along c, with a harmonic mean of 53.1."]}, "run_times": {"this_property": ["r²SCAN+rVV10 single point with band energies (7 atoms, 338 k-points, bands at 49 k-points): 19 s on 4 vCPUs (AMD EPYC).", "r²SCAN+rVV10 single point with band energies, 4 runs (7 atoms, 338 k-points): from 10 s (bands at 130 k-points) to 18 s (bands at 320 k-points) on 16 vCPUs (AMD EPYC), summing to 60 s.", "BoltzTraP2, band interpolation and Boltzmann transport, 3 runs (7 atoms, 7 bands): from 3 s (130 irreducible k-points) to 4 s (49 irreducible k-points) on 4 vCPUs (AMD EPYC), summing to 10 s.", "Together these used 18 vCPU-minutes."]}}